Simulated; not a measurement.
{"formula": "Ge3Te2Se", "space_group": "P3m1", "property": "electronic permittivity and Born charges", "method": {"name": "HSE06 perturbation theory, with the ions held, on the structure from r²SCAN+rVV10", "program": "dft", "known_error": "In our tests of HSE06 on 19 crystals without moments, the electronic permittivity was typically 2% from the measured one, and at worst 35% too low."}, "notes": ["Those differ slightly, which adds to the error of any difference between the runs, and can by itself fail a check.", "The structure's stability wasn't tested in HSE06.", "The values leave out spin–orbit coupling.", "The remaining notes are on the crystal's structure and ground state.", "Without spin–orbit coupling, a narrow gap in r²SCAN+rVV10 of a compound of Sb, Te, Hg or Tl can be too wide as well as too narrow.", "With spin–orbit coupling a gap in r²SCAN+rVV10 is usually too narrow, so it needn't be nearer the real one than the gap without."], "caution": "Some of these results are doubtful; see the notes after them.", "structure": {"cell": {"a": 4.093, "c": 10.596}, "sites": [["Ge", "1a", 0, 0, 0], ["Ge", "1b", "1/3", "2/3", 0.309], ["Ge", "1c", "2/3", "1/3", 0.6558], ["Te", "1a", 0, 0, 0.4506], ["Te", "1b", "1/3", "2/3", 0.797], ["Se", "1c", "2/3", "1/3", 0.1179]], "relaxed_in": "r²SCAN+rVV10", "starting_structure": "a calculated one from the Open Quantum Materials Database"}, "values": {"electronic_permittivity": null, "refractive_index": null, "principal_refractive_indices": null, "birefringence": null, "reflectance_below_the_gap": null, "electronic_polarisability_Å3_per_formula_unit": null, "electronic_permittivity_tensor": null, "born_charges_e": null}, "ground_state": {"method": "r²SCAN+rVV10", "program": "dft", "energy_above_hull_meV_per_atom": 45, "magnetic_order": "none"}, "notes_on_the_results": {"notes": ["The numbers that follow are only as calculated, and are too unsure to count as results. The response to a field didn't converge with the k-points of our usual mesh, and no finer one was run.", "Electronic permittivity ε∞, with the ions held: 24.96 in the plane of a and b and 21.77 along c, with a mean of 23.90. Well below the gap and above the vibrations, the mean gives a refractive index of 4.889, and the birefringence is 0.331, with the lower index for a field along c.", "Born charges in e, as means over directions: Ge1 +4.86 (principal values +3.00, +5.79 and +5.79), Ge2 +4.33 (principal values +3.49, +4.75 and +4.75), Ge3 +4.55 (principal values +3.42, +5.11 and +5.11), Te1 −4.27 (principal values −4.74, −4.74 and −3.35), Te2 −4.37 (principal values −4.99, −4.99 and −3.13), Se −5.09 (principal values −5.92, −5.92 and −3.44).", "Where the gap without exact exchange is narrow or closed, as it is here, HSE06's electronic permittivity can be far off.", "The remaining notes are on the crystal's structure and ground state.", "Learned potentials relaxed some other structures of this formula and put them higher, and DFT didn't calculate them, so one may still be lower."]}, "run_times": {"this_property": ["HSE06 single point (6 atoms, 54 k-points): 20 s on 16 vCPUs (AMD EPYC).", "HSE06 DFPT permittivity and Born charges with their ground state (6 atoms, 54 k-points): 4.8 min on 16 vCPUs (AMD EPYC).", "r²SCAN DFPT permittivity and Born charges with their ground state (6 atoms, 54 k-points): 63 s on 4 vCPUs (AMD EPYC).", "r²SCAN DFPT permittivity and Born charges with their ground state (6 atoms, 243 k-points, 1,125-point k-mesh for the density and further k-points of its own for the field's response): 3.2 min on 16 vCPUs (AMD EPYC).", "Together these used 2.3 vCPU-hours."]}}